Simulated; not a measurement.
{"formula": "Zr2Pt2SnGe", "space_group": "Pm", "property": "refractive index and optical absorption", "method": {"name": "r²SCAN by independent particles, moved to HSE06's gap, without excitons, local fields, phonons or spin–orbit coupling", "program": "dft", "known_error": "In our tests on 54 crystals with direct gaps over 1.2 eV, it missed the refractive index measured below the gap by 3% on average, while Abbe numbers were about a quarter too high, and absorption near the edge was often only half the measured."}, "notes": ["If p, d or f levels of Pt form a band edge, spin–orbit coupling mixes them, which can brighten a weak or forbidden transition, though not one that parity forbids.", "The onsets share the error of HSE06's gap. In our tests on nine compounds of Pd, Pt or Ir without moments, none an oxide, fluoride or chloride, HSE06 missed the measured gap by 0.3 eV on average, either way.", "The remaining notes are on the crystal's structure and ground state.", "In an intermetallic compound, boride, carbide or silicide of a transition metal, the gap in r²SCAN can be too wide as well as too narrow.", "With spin–orbit coupling a gap in r²SCAN is usually too narrow, so it needn't be nearer the real one than the gap without."], "caution": "Some of these results are doubtful; see the notes after them.", "structure": {"cell": {"a": 10.871, "b": 4.439, "c": 10.874, "beta": 109.5}, "sites": [["Zr", "1a", 0, 0, 0], ["Zr", "1a", 0.2441, 0, 0.7518], ["Zr", "1a", 0.4936, 0, 0.4896], ["Zr", "1a", 0.7492, 0, 0.2475], ["Zr", "1b", 0.1213, 0.5, 0.3671], ["Zr", "1b", 0.3699, 0.5, 0.1227], ["Zr", "1b", 0.6267, 0.5, 0.8768], ["Zr", "1b", 0.8688, 0.5, 0.6216], ["Pt", "1a", 0.244, 0, 0.9993], ["Pt", "1a", 0.497, 0, 0.7473], ["Pt", "1a", 0.741, 0, 0.4919], ["Pt", "1a", 0.9981, 0, 0.2439], ["Pt", "1b", 0.1202, 0.5, 0.627], ["Pt", "1b", 0.3697, 0.5, 0.3662], ["Pt", "1b", 0.627, 0.5, 0.1278], ["Pt", "1b", 0.8777, 0.5, 0.8773], ["Sn", "1a", 0.4976, 0, 0.9989], ["Sn", "1a", 0.747, 0, 0.7472], ["Sn", "1a", 0.9967, 0, 0.4972], ["Sn", "1b", 0.371, 0.5, 0.6219], ["Ge", "1a", 0.246, 0, 0.2456], ["Ge", "1b", 0.121, 0.5, 0.8736], ["Ge", "1b", 0.6211, 0.5, 0.3703], ["Ge", "1b", 0.8735, 0.5, 0.1226]], "relaxed_in": "r²SCAN", "starting_structure": "a calculated one from the Open Quantum Materials Database"}, "values": {"refractive_index_at_long_wavelengths": 3.91, "electronic_permittivity": 15.3, "refractive_index_at_589_nm": 5.06, "refractive_index_at_589_nm_by_polarisation": {"along b": 5.05, "at 8° from a": 5.06, "nearly perpendicular to the ab plane": 5.06}, "birefringence_at_long_wavelengths": 0.002, "birefringence_at_589_nm": 0.014, "abbe_number": null, "onset_of_direct_absorption_at_1_per_μm_eV": 2.12, "onset_above_band_gap_eV": 0.72, "onset_of_direct_absorption_at_10_per_μm_eV": 2.35, "direct_absorption_at_589_nm_per_μm": 0.83, "efficiency_of_an_ideal_solar_cell_0.5_μm_thick_by_direct_absorption_percent": 13.9}, "ground_state": {"method": "r²SCAN", "program": "dft", "energy_above_hull_meV_per_atom": 14, "magnetic_order": "none"}, "notes_on_the_results": {"notes": ["Every transition is moved up by 0.20 eV, which makes the least direct gap 1.41 eV, as in HSE06. That is also its band gap.", "The transition across r²SCAN's least direct gap, at Γ, is weak: its Kane energy 2|p|²/m is 0.02 eV, as a mean over polarisations. That is summed over the 3 transitions within about 0.03 eV of the lowest. The first transition at that point whose mean Kane energy is 1 eV or more lies 1.29 eV higher.", "Direct absorption that is under 1 per μm, but can still matter in a thick piece, begins at the least direct gap of 1.41 eV.", "The polarisations' onsets lie close together: their spread, from where one reaches 1 per μm to where all do, is 0.04 eV.", "Up to 8 eV, the mean ε₂, smoothed by 0.1 eV, has peaks of 35 at 3.0 eV and 12 at 6.4 eV.", "Light of 589 nm lies above the direct gap, so the index there is the real part of a complex one, which we haven't tested and which can change fast with the wavelength. The mean index rises by 1.5886 from 656 to 486 nm, for an Abbe number of 2.6, which doesn't count, since the crystal absorbs at or near those wavelengths.", "Sunlight (AM1.5G) offers 32.6 mA/cm² above the band gap of 1.41 eV, of which a film 500 nm thick on a mirror, with no reflection at its front, absorbs 13.9. With only the radiative loss of a perfect absorber with that gap, a film's efficiency would be 13.9%.", "Spin–orbit coupling, which is left out, narrows the least direct gap by 0.14 eV, and may move the onsets by as much.", "The remaining notes are on the crystal's structure and ground state.", "The ground state's band edges weren't searched for again with spin–orbit coupling, so its gap with that may be too wide."]}, "run_times": {"this_property": ["HSE06 single point with band energies (24 atoms, 48 k-points, bands at 4 k-points): 1.7 min on 32 vCPUs (AMD EPYC).", "r²SCAN single point with independent-particle optics (24 atoms, 40 k-points, 20-point k-mesh for the optics, 351 bands, k·p interpolation between the k-points): 5.4 min on 4 vCPUs (AMD EPYC).", "r²SCAN single point with independent-particle optics (24 atoms, 40 k-points, 1 k-point for the optics, 114 empty bands): 2.6 min on 4 vCPUs (AMD EPYC).", "Together these used 87 vCPU-minutes."]}}